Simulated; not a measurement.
{"formula": "SiSeS", "space_group": "Ima2", "property": "Pockels effect", "method": {"name": "r²SCAN perturbation theory for χ⁽²⁾, the Raman tensors and the Born charges, and r²SCAN+rVV10 finite displacements for the vibrations at Γ, in a clamped cell at 0 K and at low optical frequency", "program": "The DFT code, with our own scripts for combining those by Veithen, Gonze and Ghosez's formula", "known_error": "In our tests on ten bulk crystals with gaps over 1.5 eV in r²SCAN, a main entry was typically 16% from the measured one and 0.6 to 1.3 times it, but three or four times off against films of AlN and GaN, and other entries were rougher."}, "notes": ["r is in Voigt's notation, with x, y and z along a, b and c. Symmetry gives the entries that aren't listed, and all change sign in the inverted crystal.", "Each largest value is over all polarisations of the light and directions of the field. The field's sense, which isn't given, is the one that makes r positive, and its parts' signs follow that.", "A field E changes the refractive index n by −n³rE/2.", "The remaining notes are on the crystal's structure and ground state.", "The gap in r²SCAN+rVV10 is typically 20 to 30% too narrow, by our tests."], "values": {"largest_r_pm_per_V": 0.57, "largest_n3r_pm_per_V": 4.26, "largest_n3r_over_the_permittivity_along_the_field_pm_per_V": 1.03, "of_the_largest_r": {"light_polarised": "at θ = 42° from z and φ = 90° from x", "field": "at θ = 29° from z and φ = 90° from x", "electrons_part_pm_per_V": 0.55, "ions_part_pm_per_V": 0.02, "clamped_permittivity_along_the_field": 4.13, "vibrations_that_give_most": [{"frequency_cm-1": 321, "part_pm_per_V": 0.33, "kinetic_energy": "44% on S, 43% on Se and 14% on Si"}, {"frequency_cm-1": 164, "part_pm_per_V": -0.17, "kinetic_energy": "74% on S and 22% on Se"}, {"frequency_cm-1": 533, "part_pm_per_V": -0.17, "kinetic_energy": "58% on Si and 39% on S"}]}, "r_pm_per_V": {"r33": 0.52, "r23": 0.49, "r42": 0.27, "r13": 0.1, "r51": 0.07}, "electrons_parts_pm_per_V": {"r33": 0.81, "r23": 0.19, "r42": 0.18, "r13": 0.07, "r51": 0.1}, "ions_parts_pm_per_V": {"r33": -0.29, "r23": 0.3, "r42": 0.1, "r13": 0.03, "r51": -0.03}, "refractive_indices_for_light_polarised": {"along a": 2.316, "along b": 1.928, "along c": 1.972}}, "structure": {"cell": {"a": 5.672, "b": 5.731, "c": 9.7}, "sites": [["Si", "4a", 0, 0, 0], ["Se", "4b", 0.25, 0.2289, 0.1238], ["S", "4b", 0.25, 0.6974, 0.383]], "relaxed_in": "r²SCAN+rVV10", "starting_structure": "a calculated one from the Open Quantum Materials Database"}, "ground_state": {"method": "r²SCAN+rVV10", "program": "dft", "energy_above_hull_meV_per_atom": 15, "magnetic_order": "none"}, "notes_on_the_results": {"notes": ["The electrons' response keeps r²SCAN's own gap, which is about 2.6 eV on its k-mesh, though a mesh can miss the band edges. The cell is clamped, as above its acoustic resonances, so the part that a piezoelectric strain adds is left out.", "The product n³r is largest for about the same light and field as r.", "The ratio of n³r to the clamped permittivity along the field is largest for about the same light and field as r."]}, "run_times": {"this_property": ["r²SCAN DFPT Raman tensors and χ⁽²⁾ with their ground state (6 atoms, 4×4×4 k-mesh, further k-points of its own for the field's response): 53 s on 16 vCPUs (AMD EPYC).", "r²SCAN+rVV10 finite-difference Γ-point phonons with their ground state (6 atoms, 5×5×5 k-mesh): 29 s on 16 vCPUs (AMD EPYC).", "r²SCAN DFPT permittivity and Born charges with their ground state (6 atoms, 5×5×5 k-mesh, further k-points of its own for the field's response): 8 s on 16 vCPUs (AMD EPYC).", "Together these used 24 vCPU-minutes."]}}